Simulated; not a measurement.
{"formula": "Au5Zn7", "space_group": "C2/m", "property": "electric field gradients and quadrupole couplings", "method": {"name": "r²SCAN", "program": "dft", "known_error": "These runs use's own PAW data, which differ from the ground state's."}, "notes": ["The gradients are for atoms at rest. Vzz is the tensor's principal value of largest size. A coupling is the size of eQVzz/h, for the isotope's tabulated quadrupole moment Q (Stone, IAEA, INDC(NDS)-0833, 2021). A site's number counts its element's sites in the structure's order.", "Spin–orbit coupling is left out, which can move the gradients at and beside Au. In our tests it moved some heavy elements' by next to nothing, and Bi's in Bi₂Se₃ by over half."], "caution": "Some of these results are doubtful; see the notes after them.", "structure": {"cell": {"a": 7.36, "b": 4.534, "c": 12.213, "beta": 103.14}, "sites": [["Au", "2a", 0, 0, 0], ["Au", "4i", 0.2579, 0, 0.8468], ["Au", "4i", 0.3193, 0, 0.4247], ["Zn", "2c", 0, 0, 0.5], ["Zn", "4i", 0.1144, 0, 0.2247], ["Zn", "4i", 0.3609, 0, 0.6527], ["Zn", "4i", 0.3754, 0, 0.0848]], "relaxed_in": "r²SCAN", "starting_structure": "a calculated one from the Alexandria database"}, "values": {"sites": {"Au1": {"Vzz_1e21_V_per_m2": -6.21, "asymmetry": 0.33, "Vzz_axis": "towards a neighbouring Au", "isotope": "197Au", "quadrupole_coupling_size_MHz": 82.2, "highest_NQR_line_MHz": 41.8}, "Au2": {"Vzz_1e21_V_per_m2": 10.7, "asymmetry": 0.99, "isotope": "197Au", "quadrupole_coupling_size_MHz": 142, "highest_NQR_line_MHz": 81.8}, "Au3": {"Vzz_1e21_V_per_m2": -11.8, "asymmetry": 0.51, "Vzz_axis": "towards a neighbouring Au", "isotope": "197Au", "quadrupole_coupling_size_MHz": 157, "highest_NQR_line_MHz": 81.7}, "Zn1": {"Vzz_1e21_V_per_m2": 7.33, "asymmetry": 0.14, "isotope": "67Zn", "quadrupole_coupling_size_MHz": 21.6, "highest_NQR_line_MHz": 6.46}, "Zn2": {"Vzz_1e21_V_per_m2": -4.14, "asymmetry": 0.83, "isotope": "67Zn", "quadrupole_coupling_size_MHz": 12.2, "highest_NQR_line_MHz": 3.32}, "Zn3": {"Vzz_1e21_V_per_m2": 4.19, "asymmetry": 0.39, "isotope": "67Zn", "quadrupole_coupling_size_MHz": 12.4, "highest_NQR_line_MHz": 3.61}, "Zn4": {"Vzz_1e21_V_per_m2": 4.68, "asymmetry": 0.18, "isotope": "67Zn", "quadrupole_coupling_size_MHz": 13.8, "highest_NQR_line_MHz": 4.12}}}, "ground_state": {"method": "r²SCAN", "program": "dft", "energy_above_hull_meV_per_atom": 43, "magnetic_order": "none"}, "notes_on_the_results": {"notes": ["At Au1, a coarser mesh of k-points changes the gradient by 14%.", "At Au2, a coarser mesh of k-points changes the gradient by 6%.", "By Löwdin's projections in the DFT code, Au1's d orbitals hold 9.78 electrons, and dxy + dx²−y² − (dxz + dyz)/2 − dz² is +0.01, with z along the axis of Vzz; Au2's d orbitals hold 9.79 electrons, and dxy + dx²−y² − (dxz + dyz)/2 − dz² is −0.03, with z along the axis of Vzz; Au3's d orbitals hold 9.78 electrons, and dxy + dx²−y² − (dxz + dyz)/2 − dz² is +0.02, with z along the axis of Vzz. These counts move charge from anions to cations, so they compare only between sites with like neighbours, and to about 0.03 electron. A positive imbalance makes Vzz more positive, but uneven p orbitals, which aren't counted, often outweigh it.", "The gradient at Au1, Au2 and Au3 is less sure than the known error says. Those of linear gold(I) were 11 to 38% too small, and those of square-planar gold(III) up to 1.9 mm/s off, most of all where the measured one is near zero.", "At Zn1, Zn2, Zn3 and Zn4, a coarser mesh of k-points may change the gradient by up to a quarter, or by 0.04 × 10²¹ V/m² where it is small.", "Where the asymmetry is near 1, Vzz's sign and axis say little."]}, "run_times": {"this_property": ["r²SCAN single point with electric field gradients (12 atoms, 960 k-points): 33 s on 16 vCPUs (Intel Xeon).", "r²SCAN single point with electric field gradients on a coarser k-mesh as a check (12 atoms, 484 k-points): 70 s on 4 vCPUs (Intel Xeon).", "r²SCAN single point (12 atoms, 484 k-points): 23 s on 16 vCPUs (AMD EPYC).", "Together these used 20 vCPU-minutes."]}}